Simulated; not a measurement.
{"formula": "CsNiH3", "space_group": "P6_3/mmc", "property": "band gap", "method": {"name": "HSE06, without phonons or spin–orbit coupling", "program": "dft", "known_error": "In our tests on 44 magnetic insulators of 3d metals, HSE06 missed the measured gap, mostly an edge of absorption, by 0.7 eV on average, and was usually too wide."}, "notes": ["HSE06 can open a false gap in a magnetic chalcogenide, pnictide or intermetallic compound of V, Cr, Fe, Co or Ni that is really a metal, or make a real gap far too wide: in one of our tests three times the measured one.", "Excitations within a partly filled d shell can absorb light far below this gap.", "The remaining notes are on the crystal's structure and ground state.", "r²SCAN can choose the wrong magnetic order, or give one to a crystal that really has none."], "structure": {"cell": {"a": 6.197, "c": 4.658}, "sites": [["Cs", "2c", "1/3", "2/3", 0.25], ["Ni", "2a", 0, 0, 0], ["H", "6h", 0.8869, 0.7738, 0.25]], "relaxed_in": "r²SCAN", "starting_structure": "a calculated one, made by putting other elements into a structure from the Materials Project or the Crystallography Open Database and relaxing it with the learned potential PET-OMat"}, "values": {"band_gap_eV": 2.99, "gap_type": "indirect, but nearly direct", "valence_top_at": "L", "conduction_bottom_at": "A", "least_direct_gap_eV": 3.02, "least_direct_gap_at": "L", "sizes_of_the_largest_moments_within_atomic_spheres_μB": {"Ni": 1.11}}, "ground_state": {"method": "r²SCAN", "program": "dft", "energy_above_hull_meV_per_atom": 0, "band_gap_eV": 1.23, "magnetic_order": "antiferromagnetic"}, "run_times": {"this_property": ["HSE06 single point with band energies (10 atoms, 80 k-points, bands at 4 k-points, spin-polarised): 41 s on 16 vCPUs (Intel Xeon)."]}}